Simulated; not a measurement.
{"formula": "ScMnP", "space_group": "P-62m", "property": "Bader charges", "method": {"name": "r²SCAN, with Bader's analysis of the density", "program": "our DFT code", "known_error": "In our tests on over 100 crystals, our DFT code's and VASP's mean charges of an element differed by 0.01 e in the median, and by about 0.3 e at most, in perchlorates, where our DFT code's match a calculation with all the electrons."}, "notes": ["Sites are numbered by element in the order of the structure's list, and are given only where an element's atoms differ by 0.05 e or more.", "A Bader charge is not an oxidation state: in a salt it's usually smaller, and in an alloy it also counts how the atoms share the space.", "Our own script averages the atoms' charges, and gives any maximum of the density on a bond between two like atoms of a non-metal or metalloid to those atoms.", "Electrons between the atoms, as in an electride, count as an atom's unless the density has a maximum there.", "The remaining notes are on the crystal's structure and ground state.", "r²SCAN can give a metal moments that are too large, or that the real one lacks, and can choose the wrong order.", "r²SCAN's large moments on Mn made several metals' volumes over 5% too large in our tests."], "values": {"mean_charges_e": {"Sc": 1.51, "Mn": 0.28, "P": -1.79}, "charges_of_unlike_sites_e": {"P1": -1.73, "P2": -1.83}, "mean_basin_volumes_Å3": {"Sc": 10.7, "Mn": 13.7, "P": 21.7}}, "structure": {"cell": {"a": 6.574, "c": 3.694}, "sites": [["Sc", "3f", 0.4067, 0, 0], ["Mn", "3g", 0.7558, 0, 0.5], ["P", "1a", 0, 0, 0], ["P", "2d", "1/3", "2/3", 0.5]], "relaxed_in": "r²SCAN", "starting_structure": "a calculated one from the Alexandria database"}, "ground_state": {"method": "r²SCAN", "program": "our DFT code", "energy_above_hull_meV_per_atom": 24, "magnetic_order": "ferromagnetic"}, "run_times": {"this_property": ["Our DFT code, r²SCAN single point with Bader charges (9 atoms, 832 k-points, spin-polarised): 98 s on 4 vCPUs (AMD EPYC)."]}}